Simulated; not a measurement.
{"formula": "Na4ThS4", "space_group": "C2/m", "property": "orbital make-up of the electronic states", "method": {"name": "r²SCAN+rVV10, with Löwdin's projections of the states", "program": "our DFT code", "known_error": "In our tests on 61 crystals, our DFT code and VASP agreed within 0.05 eV on a centre and 1 point on a share nine times in ten, but another choice of orbitals often changes a share by 10 to 60% of itself, and typically moves a centre by 0.1 eV, or by 0.3 for an early metal's d and 0.7 for a metal's p."}, "notes": ["Our DFT code projects the states on free atoms' orbitals, made orthogonal by Löwdin's method, and our own script averages over energy, so counts and shares are approximate.", "A shell's centre is the mean energy of the middle 80% of its filled states, over all its element's atoms, and its marks are the means around their 10% and 90% points. Its count includes its share of the bonds, so a formally empty shell has one too.", "Energies are from the valence-band top, and states are counted down to −12 eV, or −17 for Th 6d and S 3p. A shell may have gaps between its marks, so its centre is a mean and needn't be a level. Weight in a distant band can pull a mark far out, and the centre too.", "The shares of the highest filled and the lowest empty state are means over any states that are degenerate with them. Those within 0.3 eV can differ, since a flatter band nearby can outweigh that state.", "In reality the 5f states of Th are much changed by spin–orbit coupling and by correlation, which are left out, so their figures are only a rough guide.", "The rest of the states lies in shells that aren't named, such as most elements' outer s, or in no orbital, as between the atoms. Most metals' empty p shells aren't projected on, so their neighbours' counts and shares take in part of that weight.", "The d shell of Th is wide enough to take in part of the neighbours' states, so its weight in the filled states can be too high.", "The f shell of Th is empty in the free atom, so its count is mixed in from other states, and its weight in the filled states depends much on the projection.", "r²SCAN puts the empty f levels of Th too low, so their share of the lowest empty states can be too high.", "These states are calculated without spin–orbit coupling, which would split Th 5f and Th 6d.", "The remaining notes are on the crystal's structure and ground state.", "The gap in r²SCAN+rVV10 is typically 20 to 30% too narrow, by our tests."], "values": {"filled_shells": {"Th 6d": {"electrons_per_atom": 2.3, "centre_eV": null, "lower_mark_eV": null, "upper_mark_eV": -1.0}, "Th 5f": {"electrons_per_atom": 0.7, "centre_eV": -0.8, "lower_mark_eV": -3.9, "upper_mark_eV": -0.2}, "S 3p": {"electrons_per_atom": 5.0, "centre_eV": -1.13, "lower_mark_eV": -2.3, "upper_mark_eV": -0.2}}, "shares_within_0.3_eV_of_the_valence_band_top_percent": {"S 3p": 92, "Th 5f": 4, "Th 6d": 1, "the rest": 3}, "shares_within_0.3_eV_of_the_conduction_band_bottom_percent": {"Th 6d": 62, "S 3p": 10, "Th 5f": 8, "the rest": 20}, "shares_of_the_highest_filled_state_percent": {"S 3p": 94, "Th 5f": 5, "the rest": 1}, "shares_of_the_lowest_empty_state_percent": {"Th 6d": 73, "S 3p": 10, "the rest": 17}}, "structure": {"cell": {"a": 13.54, "b": 4.158, "c": 9.911, "beta": 122.08}, "sites": [["Na", "4i", 0.2035, 0, 0.8183], ["Na", "4i", 0.3622, 0, 0.6089], ["Th", "2a", 0, 0, 0], ["S", "4i", 0.212, 0, 0.2848], ["S", "4i", 0.4207, 0, 0.1134]], "relaxed_in": "r²SCAN+rVV10", "starting_structure": "a calculated one from the Alexandria database"}, "ground_state": {"method": "r²SCAN+rVV10", "program": "our DFT code", "energy_above_hull_meV_per_atom": 49, "magnetic_order": "none"}, "notes_on_the_results": {"notes": ["Part of Th 6d lies far down, among the s bands, which pull its lower mark down to −11.0 eV, and can pull its centre too, which comes out at −3.07 eV, so neither is given as a value."]}, "run_times": {"this_property": ["Our DFT code, r²SCAN+rVV10 single point with density of states (9 atoms, 7×7×7 k-mesh, 15×15×15 k-mesh for the density of states): 73 s on 16 vCPUs (Intel Xeon)."]}}